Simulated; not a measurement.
{"formula": "CsVP2S7", "space_group": "C2", "property": "band gap and magnetic moments under pressure", "method": {"name": "r²SCAN, from cells of slightly less and more volume with the shape and atoms relaxed, at 0 K", "program": "dft", "known_error": "In our tests of r²SCAN on nine mostly stiff crystals without moments, the gap's dE/d ln V was on average 1.0 eV from the measured one and its dE/dP 7 meV per GPa, though a soft crystal's error per GPa can be many times that, and those tests say nothing of a magnet's slopes."}, "notes": ["The remaining notes are on the crystal's structure and ground state.", "r²SCAN can choose the wrong magnetic order, or give one to a crystal that really has none."], "caution": "Some of these results are doubtful; see the notes after them.", "values": {"gap_slope_with_pressure_meV_per_GPa": -22.8, "gap_slope_with_log_volume_eV": 0.3, "least_direct_gap_slope_with_log_volume_eV": 0.37, "log_moment_slope_with_log_volume": 0.09, "hydrostatic_bulk_modulus_GPa": 13.1}, "structure": {"cell": {"a": 8.649, "b": 9.667, "c": 6.937, "beta": 97.58}, "sites": [["Cs", "2a", 0, 0, 0], ["V", "2b", 0, 0.6051, 0.5], ["P", "4c", 0.1977, 0.2492, 0.5785], ["S", "2b", 0, 0.1166, 0.5], ["S", "4c", 0.132, 0.4215, 0.7095], ["S", "4c", 0.1614, 0.6317, 0.2326], ["S", "4c", 0.1895, 0.7666, 0.6596]], "relaxed_in": "r²SCAN", "starting_structure": "a measured one from the Crystallography Open Database"}, "ground_state": {"method": "r²SCAN", "program": "dft", "energy_above_hull_meV_per_atom": 0, "band_gap_eV": 0.87, "magnetic_order": "antiferromagnetic"}, "notes_on_the_results": {"notes": ["With 2% less and more volume (steps of 0.02 in ln V), and the shape and atoms relaxed, in the same magnetic order, the pressure changes by +0.28 and −0.24 GPa, which is a bulk modulus of 13.1 GPa. Each 1% of volume changes a by 0.07%, b by 0.21% and c by 0.70%, and the angles too.", "The r²SCAN gap changes by −6 meV when squeezed and by +6 meV when stretched, so dE/d ln V is 0.30 eV and dE/dP is −22.8 meV per GPa.", "The least direct gap changes by −8 meV when squeezed and by +7 meV when stretched, so its dE/d ln V is 0.37 eV and its dE/dP is −27.9 meV per GPa.", "The integral of the spin density's size, which is 0.22 μB per atom, changes by −0.17% when squeezed and by +0.17% when stretched, so d ln m/d ln V is 0.09.", "A slope of under 1 eV in the volume is within the method's error, so even its sign is unsure.", "The remaining notes are on the crystal's structure and ground state.", "Its volume ends 5% larger than in the measured structure from which it began, which is beyond the usual error.", "Without a U, the gap in r²SCAN of a compound with moments on an open d shell can be several times too narrow."]}, "run_times": {"this_property": ["r²SCAN relaxation in a fixed cell, 9 runs (22 atoms, 72 k-points, spin-polarised): from 59 s (3 steps) to 1.9 min (7 steps) on 16 vCPUs (AMD EPYC), summing to 13 min.", "r²SCAN single point with band energies, 3 runs (22 atoms, 72 k-points, bands at 39 k-points, spin-polarised): 50 to 56 s each on 16 vCPUs (AMD EPYC), summing to 2.6 min.", "Together these used 4.2 vCPU-hours."]}}